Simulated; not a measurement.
{"formula": "HfCo2Zn", "space_group": "P4/mmm", "property": "relaxed structure and formation energy", "method": {"name": "r²SCAN", "program": "dft", "known_error": "On magnetic metals in our tests, it missed measured formation enthalpies by 0.08 eV per atom and volumes by 2% on average. Its competing phases and elements may have used any of our builds. Put on one zero, their energies agreed within 0.13 meV per atom in nine of ten, but about one magnetic run in fifty ended in another state."}, "notes": ["A learned potential took the relaxation's first steps, and DFT finished it. No distortion of lower symmetry was looked for, except any that an order of spins or orbitals brings, so the crystal may be unstable against one.", "The values with spin–orbit coupling rest on a further run, with no atom moved and the spins started along c. All the others leave it out.", "The hull is built from a list of measured and predicted phases of these elements, in the same method. Most of those were relaxed by a learned potential and then loosely by DFT, which in a few left the potential's cell as it was.", "In our tests the cohesive energies of 22 transition metals missed by 0.4 eV per atom on average, and a compound carries its elements' errors in proportion.", "The states at the Fermi level are averaged over about 0.1 eV.", "The formation energy is relative to hcp Hf, ferromagnetic fcc Co (lower in r²SCAN than its usual form) and hcp Zn.", "r²SCAN puts the magnetic metals Cr, Fe and Co too low in energy beside many of their compounds, so one that has been made can seem unstable, most of all where that element is among its competing phases. In our tests, the formation energies of CoSb, Co₂P, Zr₂Co, HfCo₂, FeGe, FeSi and Cr₃Si lay about 0.1 to 0.2 eV per atom above measured ones, but those of Pt's alloys with Cr or Fe (CrPt₃, FePt, FePt₃ and Fe₃Pt) lay about as far below.", "r²SCAN can give a metal moments that are too large, or that the real one lacks, and can choose the wrong order."], "values": {"formation_energy_eV_per_atom": -0.231, "energy_above_hull_meV_per_atom": 15, "cohesive_energy_eV_per_atom": 4.55, "band_gap_eV": 0.0, "states_at_fermi_level_per_eV_per_atom": 0.28, "unenhanced_sommerfeld_coefficient_mJ_per_K2_per_mol_of_atoms": 0.66, "density_g_per_cm3": 10.88, "volume_Å3_per_atom": 13.8, "magnetic_order": "antiferromagnetic", "kind_of_order_is_decided_in_this_method": true, "net_moment_μB_per_formula_unit": 0.0, "formation_energy_with_spin_orbit_eV_per_atom": -0.238, "band_gap_with_spin_orbit_eV": 0.0, "states_at_fermi_level_with_spin_orbit_per_eV_per_atom": 0.28, "dimensions_of_bonding": 3, "is_polar": false, "nearest_neighbours_Å": {"Co–Zn": 2.57, "Hf–Co": 2.68}, "neighbours": {"Hf": "8 Co at 2.68 Å, 2 Zn at 2.86 Å and 4 Hf at 3.11 Å", "Co": "4 Zn at 2.57 Å, 6 Co (1 at 2.66, 1 at 3.06 and 4 at 3.11 Å) and 4 Hf at 2.68 Å", "Zn": "8 Co at 2.57 Å and 2 Hf at 2.86 Å"}, "shortest_distances_of_other_pairs_Å": {"Zn–Zn": 3.11}, "lowest_mixture_of_other_formulas": [{"formula": "HfCoZn", "space_group": "Cmcm", "share_of_atoms": 0.536, "formation_energy_eV_per_atom": -0.308, "structure_is_from": "Alexandria"}, {"formula": "Hf6Co23", "space_group": "Fm-3m", "share_of_atoms": 0.345, "formation_energy_eV_per_atom": -0.211, "structure_is_from": "the Materials Project"}, {"formula": "Co2Zn3", "space_group": "P4_132", "share_of_atoms": 0.119, "formation_energy_eV_per_atom": -0.069, "structure_is_from": "our own calculations"}], "energy_above_that_mixture_meV_per_atom": 15}, "structure": {"cell": {"a": 3.108, "c": 5.716}, "sites": [["Hf", "1a", 0, 0, 0], ["Co", "2h", 0.5, 0.5, 0.2675], ["Zn", "1b", 0, 0, 0.5]], "relaxed_in": "r²SCAN", "before_relaxation": {"source": "a calculated one from the Open Quantum Materials Database", "space_group": "P4/mmm", "cell": {"a": 3.086, "c": 5.702}, "sites": [["Hf", "1a", 0, 0, 0], ["Co", "2h", 0.5, 0.5, 0.2644], ["Zn", "1b", 0, 0, 0.5]]}}, "notes_on_the_results": {"notes": ["Another structure of this formula, one from the Materials Project in space group Fm-3m, lies 16 meV per atom above the crystal.", "Its electrons could fill whole bands, but these overlap the next by at least 1.58 eV."]}, "run_times": {"relaxation_and_ground_state": ["The learned potential PET-OMat, first guess at the structure, which DFT may not use (4 atoms): 12 s on 4 vCPUs (AMD EPYC).", "r²SCAN single point, 15 runs: from 8 s (4 atoms, 810 k-points, light settings) to 42 s (8 atoms, 400 k-points, spin-polarised, light settings) on 4 vCPUs (Intel Xeon), summing to 5.3 min.", "r²SCAN relaxation, 2 runs (4 atoms, 720 k-points, spin-polarised): 33 s (7 steps) and 50 s (6 steps) on 4 vCPUs (Intel Xeon).", "r²SCAN relaxation, 3 runs (spin-polarised): from 20 s (8 atoms, 360 k-points, 6 steps) to 36 s (4 atoms, 3,600 k-points, 5 steps) on 16 vCPUs (Intel Xeon), summing to 90 s.", "r²SCAN single point (8 atoms, 400 k-points, spin-polarised, light settings): 38 s on 4 vCPUs (Intel Xeon).", "r²SCAN single point with band energies (4 atoms, 3,600 k-points, bands at 342 k-points, spin-polarised): 35 s on 16 vCPUs (Intel Xeon).", "r²SCAN single point with density of states (4 atoms, 2,744 k-points, spin-polarised): 62 s on 4 vCPUs (Intel Xeon).", "r²SCAN+SOC single point with density of states (4 atoms, 2,744 k-points): 21 s on 16 vCPUs (AMD EPYC).", "Together these used 73 vCPU-minutes."]}}